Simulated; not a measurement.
{"formula": "YAuSe2", "space_group": "Pmn2_1", "property": "band gap", "method": {"name": "HSE06, without phonons or spin–orbit coupling, but for the values that name the coupling", "program": "dft", "known_error": "In our tests on 150 semiconductors to which it gave 1 to 4 eV, HSE06 missed the measured gap by 0.3 eV on average, and was up to about 1 eV too narrow in ionic ones."}, "notes": ["HSE06's band edges were sought on its k-mesh, at points where the ground state's bands lie at or near their edges, and where its own levels pointed to a narrower gap. So a place that symmetry doesn't fix is usually taken from those bands, and is only rough.", "The change that spin–orbit coupling makes to the gap is from HSE06 made self-consistent with it.", "In our tests on 16 gaps under 4 eV, HSE06 with the coupling was 0.2 eV narrower than measured on average, and it can be 1 eV narrower in an ionic crystal.", "Coordinates of k are in the reciprocal axes of the conventional cell."], "structure": {"cell": {"a": 4.243, "b": 7.33, "c": 6.412}, "sites": [["Y", "2a", 0, 0.2481, 0], ["Au", "2a", 0, 0.7626, 0.058], ["Se", "2a", 0, 0.5361, 0.3348], ["Se", "2a", 0, 0.9348, 0.7292]], "relaxed_in": "r²SCAN+rVV10", "starting_structure": "a calculated one from the Alexandria database"}, "values": {"band_gap_eV": 1.83, "gap_type": "indirect", "valence_top_at": "near k = (0.16, 0, 0.29)", "conduction_bottom_at": "zone-boundary point k = (0.5, 0.5, 0)", "least_direct_gap_eV": 2.16, "least_direct_gap_at": "near k = (0.48, 0.5, 0)", "band_gap_with_spin_orbit_eV": 1.7, "least_direct_gap_with_spin_orbit_eV": 1.9}, "ground_state": {"method": "r²SCAN+rVV10", "program": "dft", "energy_above_hull_meV_per_atom": 68, "band_gap_eV": 1.43, "band_gap_with_spin_orbit_eV": 1.3, "magnetic_order": "none"}, "run_times": {"this_property": ["HSE06 single point with band energies, 2 runs (8 atoms): 26 s (24 k-points, bands at 4 k-points) and 68 s (108 k-points, bands at 9 k-points) on 16 vCPUs (AMD EPYC).", "HSE06+SOC single point with band energies (8 atoms, 24 k-points, bands at 4 k-points): 5.6 min on 16 vCPUs (AMD EPYC).", "Together these used 1.9 vCPU-hours."]}}